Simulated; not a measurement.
{"formula": "OsO4", "space_group": "C2/c", "property": "relaxed structure and ground state", "method": {"name": "HSEsol", "program": "dft", "in_general": "The crystal is relaxed with density functional theory in a plane-wave PAW code, using HSEsol, a hybrid of PBEsol with a quarter of exact exchange at short range, with spin. DFT starts from a learned potential's guess (PET-MAD or PET-OMat) where that lies near the starting structure, and from the starting structure too where the guess goes far. A few collinear magnetic orders are tried wherever a moment survives, and the relaxation keeps the starting symmetry unless such an order lowers it. All this is at 0 K, for perfectly ordered crystals, without zero-point energy, spin–orbit coupling, a Hubbard U or long-range dispersion forces. Here r²SCAN relaxes each crystal first and searches its magnetic orders. HSEsol then relaxes it again on a coarser k-mesh, and its energy is corrected to the usual mesh by the change that r²SCAN shows between the two. In HSE06, where we tested it, that leaves an error of about 2 meV per atom in an insulator, and up to 20 in a metal. Where both functionals give a crystal no moments and a gap of over 0.15 eV, and r²SCAN shows that the coarser mesh displaces its structure, that is corrected in the same way.", "caveats": ["HSEsol keeps HSE06's screening length, which HSE06's authors chose partly by its agreement with 13 solids' measured band gaps, and this crystal may have been among them.", "An early structure has it in C2. This is the later one, in C2/c."]}, "values": {"volume_Å3_per_atom": 17.65, "density_g_per_cm3": 4.78, "formation_energy_eV_per_atom": -0.77, "band_gap_eV": 5.06, "least_direct_gap_eV": 5.1, "magnetic_order": "none"}, "structure": {"cell": {"a": 9.664, "b": 4.638, "c": 8.795, "beta": 116.4}, "sites": [["Os", "4e", 0, 0.2511, 0.25], ["O", "8f", 0.1101, 0.0414, 0.4158], ["O", "8f", 0.1136, 0.4607, 0.197]], "relaxed_in": "HSEsol", "starting_structure": "a calculated one from the Materials Project", "before_relaxation": {"space_group": "C2/c", "cell": {"a": 9.322, "b": 4.436, "c": 8.466, "beta": 116.43}, "sites": [["Os", "4e", 0, 0.2467, 0.25], ["O", "8f", 0.1172, 0.0232, 0.4252], ["O", "8f", 0.1192, 0.47, 0.1927]]}}, "notes_on_the_results": {"notes": ["Relaxed OsO₄: space group C2/c, 10 atoms in the primitive cell, 17.65 Å³ per atom, 4.78 g/cm³", "Neighbours: Os has 4 O at 1.68 Å [OsO₄ tetrahedron]. O1 has 1 Os at 1.68 Å. O2 has 1 Os at 1.68 Å.", "The strongest bonds, judged by their lengths, form separate OsO₄ groups, and the shortest contact between those is O–O at 3.11 Å.", "Formation energy: −0.770 eV per atom, from hcp Os (space group P6_3/mmc) and O₂ molecules.", "Magnetism: no moments.", "r²SCAN had relaxed the crystal to 16.14 Å³ per atom.", "Band gap (HSEsol): 5.06 eV, indirect, from the zone-boundary point k = (0.5, 0.5, −0.5) to the zone-boundary point k = (1, 0, 0). The least direct gap is 5.10 eV, at the zone-boundary point k = (1, 0, 0). On this structure r²SCAN's gap is 4.04 eV, and its least direct gap is 4.08 eV. Here k is in the reciprocal axes of the conventional cell."]}, "run_times": {"this_calculation": ["r²SCAN single point, 3 runs (10 atoms): from 3 s (25 k-points) to 8 s (240 k-points) on 4 vCPUs (Intel Xeon), summing to 19 s.", "r²SCAN relaxation (10 atoms, 64 k-points, 8 steps): 22 s on 4 vCPUs (Intel Xeon).", "r²SCAN relaxation (10 atoms, 240 k-points, 2 steps): 6 s on 16 vCPUs (AMD EPYC).", "HSEsol relaxation (10 atoms, 25 k-points, 6 steps): 1.8 min on 16 vCPUs (AMD EPYC).", "r²SCAN single point with band energies, 2 runs (10 atoms, 64 k-points): 5 s (bands at 23 k-points) and 8 s (bands at 103 k-points) on 4 vCPUs (Intel Xeon).", "HSEsol single point with band energies (10 atoms, 30 k-points, bands at 4 k-points): 29 s on 16 vCPUs (Intel Xeon).", "Together these used 41 vCPU-minutes."]}}